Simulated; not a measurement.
{"formula": "AuGa5Te8", "space_group": "C2", "property": "spin–orbit splittings at the band edges", "method": {"name": "r²SCAN with spin–orbit coupling", "program": "dft", "known_error": "In our tests on 11 semiconductors with no atom heavier than tellurium, r²SCAN's split-off energies were typically 5% under the measured ones (in Carrier and Wei, arXiv:cond-mat/0403409), while its gaps are usually too narrow, and its spin splittings have had only one test against measurement (Sakano et al., arXiv:1205.3005)."}, "notes": ["The bands, and so the gap, were made self-consistent with spin–orbit coupling, with no atom moved.", "Coordinates of k are in the reciprocal axes of the conventional cell.", "The remaining notes are on the crystal's structure and ground state.", "The ground state's two gaps alone don't show whether spin–orbit coupling has inverted the bands.", "Without spin–orbit coupling, a narrow gap in r²SCAN+rVV10 of a compound of Sb, Te, Hg or Tl can be too wide as well as too narrow.", "With spin–orbit coupling a gap in r²SCAN+rVV10 is usually too narrow, unless the bands are inverted, so it needn't be nearer the real one than the gap without."], "caution": "Some of these results are doubtful; see the notes after them.", "structure": {"cell": {"a": 8.474, "b": 11.872, "c": 8.479, "beta": 90.29}, "sites": [["Au", "2a", 0, 0, 0], ["Ga", "2a", 0, 0.4861, 0], ["Ga", "2b", 0, 0.0105, 0.5], ["Ga", "2b", 0, 0.4974, 0.5], ["Ga", "4c", 0.2351, 0.2481, 0.2494], ["Te", "4c", 0.0079, 0.6304, 0.2475], ["Te", "4c", 0.0274, 0.1363, 0.7466], ["Te", "4c", 0.2448, 0.868, 0.4825], ["Te", "4c", 0.2492, 0.3596, 0.9846]], "relaxed_in": "r²SCAN+rVV10", "starting_structure": "a guess, made by putting other elements into another crystal's structure, and relaxing or resizing it with learned potentials"}, "values": {"r²SCAN_gap_without_the_coupling_eV": 0.24, "r²SCAN_gap_with_the_coupling_eV": 0.11, "valence_top_at": "near k = (0, 0.04, 0)", "conduction_bottom_at": "Γ", "valence_spin_splitting_meV": 15, "valence_spin_splitting_coefficient_α_eV_Å": 0.57, "conduction_spin_splitting_meV": 0, "conduction_spin_splitting_coefficient_α_eV_Å": 0.34}, "ground_state": {"method": "r²SCAN+rVV10", "program": "dft", "energy_above_hull_meV_per_atom": 4, "magnetic_order": "none"}, "notes_on_the_results": {"notes": ["In so narrow a gap the coupling may have inverted the bands, which this calculation doesn't check.", "r²SCAN's gap with the coupling, 0.11 eV, is well under HSE06's with spin–orbit coupling, 0.40, which can make the spin splittings many times too large.", "Without the coupling, the valence edge at Γ has three levels within 301 meV. With it, the second pair of levels there lies 153 meV lower than the first, and the third 647 meV lower. The closest fit to one threefold level has a split-off energy of 522 meV. That doesn't count as a value, since levels so far apart may be unrelated, and fit by chance.", "Without the coupling, the conduction edge isn't a threefold level that lies clear of the other bands, so it gets no split-off energy.", "Spins at the valence edge: the band's two branches lie 15 meV apart. The edge lies 0.022 Å⁻¹ from Γ, where time reversal makes them meet, and 3.3 meV higher than the band there. Near Γ they part by 2αk, with a linear coefficient α of 0.57 eV Å roughly along [3 0 1] and 0.38 across it. The edge's offset is partly in a direction with less splitting, and parts the levels only as 0.014 Å⁻¹ would at the largest α. The spins point towards the point or away from it, in a radial pattern. Their component along any one axis makes up at most 64% of their squared length, with each direction of k weighted by its splitting squared. But the spin–orbit field that splits the branches keeps less to one axis than the spins do, since they follow it more fully along some axes than along others. The field's share, which is the largest α² over the sum of α² along α's three principal axes, is 54%, and counts as the overall share. Rashba's pattern makes up 0% of the spins' squared length, with the same weights.", "Spins at the conduction edge: the band's two branches lie within 1 meV of each other. Near Γ they part by 2αk, with a linear coefficient α of 0.34 eV Å roughly along [1 0 0] and 0.07 across it. The spins keep mostly to one axis, along [0 0 1]. Their component along it makes up 94% of their squared length, with each direction of k weighted by its splitting squared. Rashba's pattern makes up 34% of the spins' squared length, with the same weights."]}, "run_times": {"this_property": ["r²SCAN single point (14 atoms, 24 k-points): 19 s on 4 vCPUs (AMD EPYC).", "r²SCAN single point (14 atoms, 5×5×5 k-mesh): 19 s on 16 vCPUs (AMD EPYC).", "r²SCAN single point with band energies, 2 runs (14 atoms, 63 k-points): 21 s (bands at 13 k-points) and 44 s (bands at 113 k-points) on 16 vCPUs (AMD EPYC).", "r²SCAN single point with band energies (14 atoms, 63 k-points, bands at 5 k-points): 42 s on 4 vCPUs (AMD EPYC).", "r²SCAN+SOC single point with band energies (14 atoms, 45 k-points, with a search for the band edges over many further k-points): 2.4 min on 16 vCPUs (AMD EPYC).", "Together these used 64 vCPU-minutes."]}}